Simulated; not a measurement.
{"formula": "ScSnSe3", "space_group": "Cmc2_1", "property": "relaxed structure and formation energy", "method": {"name": "r²SCAN+rVV10", "program": "dft", "known_error": "On layered crystals in our tests, it missed measured formation enthalpies by 0.08 eV per atom and volumes by 1.9% on average. Its competing phases and elements may have used any of our builds. Put on one zero, their energies agreed within 0.13 meV per atom in nine of ten, but about one magnetic run in fifty ended in another state."}, "notes": ["A learned potential took the relaxation's first steps, and DFT finished it. No distortion of lower symmetry was looked for, except any that an order of spins or orbitals brings, so the crystal may be unstable against one.", "The values with spin–orbit coupling rest on a further run, with no atom moved. All the others leave it out.", "The hull is built from a list of measured and predicted phases of these elements, in the same method. Most of those were relaxed by a learned potential and then loosely by DFT, which in a few left the potential's cell as it was.", "In our tests the cohesive energies of 22 transition metals missed by 0.4 eV per atom on average, and a compound carries its elements' errors in proportion.", "The states at the Fermi level are averaged over about 0.1 eV.", "A label such as Se1 counts that element's sites, in the structure's order.", "The formation energy is relative to hcp Sc (ferromagnetic in r²SCAN+rVV10, unlike the real metal; the moments lower that metal by about 40 meV per Sc atom), grey Sn and trigonal Se.", "Our list of phases has no other structure of this formula, so none was compared."], "values": {"formation_energy_eV_per_atom": -1.141, "energy_above_hull_meV_per_atom": 76, "cohesive_energy_eV_per_atom": 4.3, "band_gap_eV": 0.0, "states_at_fermi_level_per_eV_per_atom": 0.18, "unenhanced_sommerfeld_coefficient_mJ_per_K2_per_mol_of_atoms": 0.43, "density_g_per_cm3": 5.15, "volume_Å3_per_atom": 25.85, "magnetic_order": "none", "formation_energy_with_spin_orbit_eV_per_atom": -1.137, "band_gap_with_spin_orbit_eV": 0.0, "states_at_fermi_level_with_spin_orbit_per_eV_per_atom": 0.18, "dimensions_of_bonding": 2, "is_polar": true, "nearest_neighbours_Å": {"Sc–Se": 2.66, "Sn–Se": 2.66}, "neighbours": {"Sc": "6 Se at 2.66 to 2.77 Å [ScSe₆ octahedron, angles 88 to 94°]", "Sn": "6 Se (3 at 2.66, 1 at 2.93 and 2 at 3.12 Å)", "Se1": "2 Sn at 2.66 Å and 1 Sc at 2.73 Å", "Se2": "3 Sc (1 at 2.76 and 2 at 2.77 Å) and 3 Sn (1 at 2.93 and 2 at 3.12 Å)", "Se3": "1 Sn at 2.66 Å and 2 Sc at 2.66 Å"}, "shortest_distances_of_other_pairs_Å": {"Sc–Sn": 3.61, "Sc–Sc": 3.89, "Sn–Sn": 3.89}, "lowest_mixture_of_other_formulas": [{"formula": "Sc2Se3", "space_group": "Fddd", "share_of_atoms": 0.5, "formation_energy_eV_per_atom": -1.976, "structure_is_from": "the Materials Project"}, {"formula": "SnSe2", "space_group": "P-3m1", "share_of_atoms": 0.3, "formation_energy_eV_per_atom": -0.443, "structure_is_from": "the Materials Project"}, {"formula": "SnSe", "space_group": "Pnma", "share_of_atoms": 0.2, "formation_energy_eV_per_atom": -0.478, "structure_is_from": "the Materials Project"}], "energy_above_that_mixture_meV_per_atom": 76}, "structure": {"cell": {"a": 3.895, "b": 19.248, "c": 6.895}, "sites": [["Sc", "4a", 0, 0.1676, 0], ["Sn", "4a", 0, 0.3553, 0.0091], ["Se", "4a", 0, 0.0778, 0.6941], ["Se", "4a", 0, 0.2522, 0.3225], ["Se", "4a", 0, 0.4088, 0.6537]], "relaxed_in": "r²SCAN+rVV10", "before_relaxation": {"source": "a calculated one from the Alexandria database", "space_group": "Cmc2_1", "cell": {"a": 3.929, "b": 20.369, "c": 6.978}, "sites": [["Sc", "4a", 0, 0.1717, 0], ["Sn", "4a", 0, 0.3504, 0.0074], ["Se", "4a", 0, 0.086, 0.6965], ["Se", "4a", 0, 0.2519, 0.3223], ["Se", "4a", 0, 0.4013, 0.6508]]}}, "notes_on_the_results": {"notes": ["Through its 6 Se, Sc shares a face with 1 Sn, edges with 2 Sc and 4 Sn, and corners with 4 Sc (Sc–Se–Sc 133°) and 2 Sn. Through its 6 Se, Sn shares a face with 1 Sc, edges with 4 Sc and 2 Sn, and corners with 2 Sc and 4 Sn (Sn–Se–Sn 139°).", "The strongest bonds, judged by their lengths, form layers, and the shortest contact between those is Se–Se at 3.80 Å.", "No lower state came from starting with parallel spins.", "Its electrons could fill whole bands, but these overlap the next by at least 1.62 eV."]}, "run_times": {"relaxation_and_ground_state": ["The learned potential PET-MAD, first guess at the structure, which DFT may not use (10 atoms): 17 s on 4 vCPUs (AMD EPYC).", "r²SCAN+rVV10 single point, 4 runs (10 atoms): from 18 s (120 k-points, light settings) to 35 s (120 k-points, spin-polarised, light settings) on 4 vCPUs (AMD EPYC), summing to 1.8 min.", "r²SCAN+rVV10 relaxation, 2 runs (10 atoms): 20 s (360 k-points, 4 steps) and 31 s (144 k-points, 8 steps) on 16 vCPUs (AMD EPYC).", "r²SCAN+rVV10 single point with band energies (10 atoms, 200 k-points, bands at 168 k-points): 26 s on 16 vCPUs (AMD EPYC).", "r²SCAN+rVV10 single point with density of states (10 atoms, 135 k-points, 1,080-point k-mesh for the density of states): 25 s on 16 vCPUs (AMD EPYC).", "r²SCAN+rVV10+SOC single point with density of states (10 atoms, 135 k-points, 1,080-point k-mesh for the density of states): 96 s on 16 vCPUs (AMD EPYC).", "Together these used 61 vCPU-minutes."]}}